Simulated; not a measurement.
{"formula": "Na2SnGeBr6", "space_group": "R3", "property": "band gap", "method": {"name": "HSE06, without phonons or spin–orbit coupling, but for the values that name the coupling", "program": "dft", "known_error": "In our tests on 31 oxides and halides of Zn, Cd, Ga, In, Ge, Sn or Sb, HSE06's gap was nearly always narrower than the measured one, by 0.55 eV on average."}, "notes": ["HSE06's band edges were sought on its k-mesh, at points where the ground state's bands lie at or near their edges, and where its own levels pointed to a narrower gap. So a place that symmetry doesn't fix is usually taken from those bands, and is only rough.", "The change that spin–orbit coupling makes to the gap is from HSE06 made self-consistent with it.", "If this is a halide perovskite, its gap with the coupling is far too narrow: in our tests by 0.5 eV with germanium, and in static cubic cells by 1.1 to 2.1 with tin and 1.5 with lead.", "Coordinates of k are in the reciprocal axes of the conventional cell."], "structure": {"cell": {"a": 7.408, "c": 20.181}, "sites": [["Na", "3a", 0, 0, 0], ["Na", "3a", 0, 0, 0.4902], ["Sn", "3a", 0, 0, 0.1803], ["Ge", "3a", 0, 0, 0.6704], ["Br", "9b", -0.0019, 0.2995, 0.0977], ["Br", "9b", 0.0263, 0.7265, 0.5972]], "relaxed_in": "r²SCAN+rVV10", "starting_structure": "a calculated one from the Alexandria database"}, "values": {"band_gap_eV": 3.15, "gap_type": "indirect", "valence_top_at": "Γ", "conduction_bottom_at": "near k = (0.2, −0.19, 0.28)", "least_direct_gap_eV": 3.18, "least_direct_gap_at": "Γ", "band_gap_with_spin_orbit_eV": 3.01, "gap_type_with_spin_orbit": "direct, or nearly so", "least_direct_gap_with_spin_orbit_eV": 3.01}, "ground_state": {"method": "r²SCAN+rVV10", "program": "dft", "energy_above_hull_meV_per_atom": 30, "band_gap_eV": 2.71, "band_gap_with_spin_orbit_eV": 2.58, "magnetic_order": "none"}, "notes_on_the_results": {"notes": ["At their nearest, the two edges' k-points lie 0.21 Å⁻¹ apart."]}, "run_times": {"this_property": ["HSE06 single point with band energies, 2 runs (10 atoms, bands at 3 k-points): 16 s (3×3×3 k-mesh) and 27 s (16 k-points) on 16 vCPUs.", "HSE06+SOC single point with band energies (10 atoms, 16 k-points, bands at 3 k-points): 4.4 min on 16 vCPUs (Intel Xeon).", "Together these used 82 vCPU-minutes."]}}